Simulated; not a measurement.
{"formula": "FePt6Cu5", "space_group": "Immm", "property": "magnetic ground state among collinear orders", "method": {"name": "r²SCAN", "program": "dft", "known_error": "On metals of V to Ni other than oxides and halides in our tests, it told rightly whether a magnet has a net moment or is an antiferromagnet in 82 of 96, made strong magnets' net moments 14% too large on average, and gave moments to 13 of 22 that have no magnetic order. Its competing phases and elements may have used any of our builds. Put on one zero, their energies agreed within 0.13 meV per atom in nine of ten, but about one magnetic run in fifty ended in another state."}, "notes": ["The moments are spins alone, and a site's is that within a sphere whose radius is about 0.4 of its atom's shortest bond.", "A label such as Pt1 counts that element's sites, in the structure's order.", "The values with spin–orbit coupling rest on a further run, with no atom moved and the spins started along c. All the others leave it out.", "Moments that are too large can reverse the polarisation's sign, as they do in iron.", "r²SCAN puts the magnetic metals Cr, Fe and Co too low in energy beside many of their compounds, so one that has been made can seem unstable, most of all where that element is among its competing phases.", "In our tests r²SCAN made most magnetic metals' net moments too large, a few by over half. A weak moment can be several times too large, and even a large one may not be real."], "caution": "Some of these results are doubtful; see the notes after them.", "structure": {"cell": {"a": 3.906, "b": 7.112, "c": 11.709}, "sites": [["Fe", "2a", 0, 0, 0], ["Pt", "4h", 0, 0.2537, 0.5], ["Pt", "8l", 0, 0.248, 0.1664], ["Cu", "2d", 0.5, 0, 0.5], ["Cu", "4i", 0, 0, 0.3342], ["Cu", "4j", 0.5, 0, 0.1688]], "relaxed_in": "r²SCAN", "starting_structure": "a calculated one from the Alexandria database"}, "values": {"magnetic_order": "ferromagnetic", "kind_of_order_is_decided_in_this_method": true, "net_moment_μB_per_formula_unit": 4.68, "magnetisation_T": 0.34, "site_moments_μB": {"Fe": 3.52, "Pt1": 0.19, "Pt2": 0.16, "Cu2": 0.06, "Cu3": 0.04}, "spin_polarisation_at_fermi_level_percent": -20, "with_spin_orbit": {"sizes_of_spin_moments_μB": {"Fe": 3.49, "Pt": 0.16}, "net_spin_moment_μB_per_formula_unit": 4.59}, "without_it_on_the_same_k_points": {"sizes_of_spin_moments_μB": {"Fe": 3.51, "Pt": 0.17}, "net_spin_moment_μB_per_formula_unit": 4.68}, "list_of_orders": [{"order": "parallel spins", "energy_meV_per_magnetic_atom": 0}, {"order": "spins opposed in none of the Fe–Fe pairs at 3.91 Å and 4/5 at 7.12 Å", "energy_meV_per_magnetic_atom": 10.8}, {"order": "spins opposed in none of the Fe–Fe pairs at 3.91 Å and 2/5 at 7.12 Å", "energy_meV_per_magnetic_atom": 11.3}, {"order": "spins opposed in none of the Fe–Fe pairs at 3.91 Å and 3/5 at 7.12 Å", "energy_meV_per_magnetic_atom": 27}, {"order": "spins opposed in all of the Fe–Fe pairs at 3.91 Å and 3/5 at 7.12 Å", "energy_meV_per_magnetic_atom": 60}]}, "ground_state": {"method": "r²SCAN", "program": "dft", "energy_above_hull_meV_per_atom": 9}, "notes_on_the_results": {"notes": ["By their coarse meshes of k-points, the list's energies can be several meV off.", "The polarisation is averaged over about 0.1 eV, and is negative since it favours the minority spin.", "This is the lowest state found from seven collinear starts. The list's distances and energies, per Fe, are from rougher runs with fewer k-points, on the structure relaxed from parallel spins. With the full k-points, and relaxed only where that promised a gain, the best other state of short period lies 13.1 meV per Fe higher. An order that turns over less often, as with two layers up and two down, or unevenly, as with one spin in four, lies closer to parallel spins, at +6.5 meV per Fe with the full k-points, but isn't counted as the best other state. The list leaves out further states, from +68 up."]}}